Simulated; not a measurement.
{"formula": "MnNiAl2", "space_group": "P4/mmm", "property": "electric field gradients and quadrupole couplings", "method": {"name": "r²SCAN", "program": "our DFT code", "known_error": "In our tests on 74 crystals, none a known magnet or with a U, 83 quadrupole couplings lay typically 10% from the measured ones, but small ones can be far off, and in four salts with nearly degenerate d orbitals Fe's Mössbauer splittings were mostly 1.6 to 3 times too large."}, "notes": ["The gradients are for atoms at rest. Vzz is the tensor's principal value of largest size. A coupling is the size of eQVzz/h, for the isotope's tabulated quadrupole moment Q (Stone, IAEA, INDC(NDS)-0833, 2021).", "The gradient at Ni is less sure than the known error says. In our repeats of gradients over 0.3 × 10²¹ V/m² that passed our other checks, our DFT code's and VASP's sizes differed by over a quarter at 17 of 48 sites of Ni and 12 of 44 of Ir, against 4% of all others.", "The gradients are those of the magnetic state, whose order, uneven filling of the orbitals or slight distortion can give a site a gradient or an asymmetry that the structure's symmetry forbids. Where it makes a site's atoms differ, the largest is given. An NQR line leaves out the hyperfine field of that order, which would split it.", "The remaining notes are on the crystal's structure and ground state.", "r²SCAN can give a metal moments that are too large, or that the real one lacks, and can choose the wrong order."], "caution": "Some of these results are doubtful; see the notes after them.", "structure": {"cell": {"a": 3.994, "c": 3.186}, "sites": [["Mn", "1a", 0, 0, 0], ["Ni", "1c", 0.5, 0.5, 0], ["Al", "2e", 0, 0.5, 0.5]], "relaxed_in": "r²SCAN", "starting_structure": "a calculated one from the Alexandria database"}, "values": {"sites": {"Mn": {"Vzz_1e21_V_per_m2": -1.01, "asymmetry": 0.0, "isotope": "55Mn", "quadrupole_coupling_size_MHz": 8.08, "highest_NQR_line_MHz": 2.42}, "Ni": {"Vzz_1e21_V_per_m2": 1.04, "asymmetry": 0.0, "isotope": "61Ni", "quadrupole_coupling_size_MHz": 4.06, "highest_NQR_line_MHz": 2.03}, "Al": {"Vzz_1e21_V_per_m2": 0.69, "asymmetry": 1.0, "isotope": "27Al", "quadrupole_coupling_size_MHz": 2.43, "highest_NQR_line_MHz": 0.644}}}, "ground_state": {"method": "r²SCAN", "program": "our DFT code", "energy_above_hull_meV_per_atom": 57, "magnetic_order": "ferromagnetic"}, "notes_on_the_results": {"notes": ["By Löwdin's projections, Al's p orbital along the axis of Vzz holds 0.80 electrons, and the two across it 0.85 each on average. These counts move charge from anions to cations, so they compare only between sites with like neighbours, and to about 0.03 electron. In our tests an imbalance of under 0.2 electron followed the gradient poorly.", "At Mn and Ni, a coarser mesh of k-points may change the gradient by up to a quarter, or by 0.04 × 10²¹ V/m² where it is small.", "Where the asymmetry is near 1, Vzz's sign and axis say little.", "The remaining notes are on the crystal's structure and ground state.", "Another structure of this formula, one from the Materials Project in space group P4/mmm too but with its atoms arranged differently, lies 48 meV per atom below the crystal."]}, "run_times": {"this_property": ["Our DFT code, r²SCAN single point with electric field gradients, 2 runs (4 atoms, spin-polarised): 20 s (7,650 k-points) and 39 s (19,200 k-points) on 16 vCPUs.", "Our DFT code, r²SCAN single point (4 atoms, 4,032 k-points, spin-polarised): 71 s on 4 vCPUs (Intel Xeon).", "Together these used 20 vCPU-minutes."]}}